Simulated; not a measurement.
{"formula": "Pd4AuHgAs", "space_group": "P4/mmm", "property": "relaxed structure and formation energy", "method": {"name": "r²SCAN", "program": "dft", "known_error": "On alloys and other crystals with few anions or none in our tests, it missed measured formation enthalpies by 0.05 eV per atom and volumes by 1.5% on average. Its competing phases and elements may have used any of our builds. Put on one zero, their energies agreed within 0.13 meV per atom in nine of ten, but about one magnetic run in fifty ended in another state."}, "notes": ["A learned potential took the relaxation's first steps, and DFT finished it. No distortion of lower symmetry was looked for, except any that an order of spins or orbitals brings, so the crystal may be unstable against one.", "The values with spin–orbit coupling rest on a further run, with no atom moved. All the others leave it out.", "The hull is built from a list of measured and predicted phases of these elements, in the same method. Most of those were relaxed by a learned potential and then loosely by DFT, which in a few left the potential's cell as it was.", "In our tests the cohesive energies of 22 transition metals missed by 0.4 eV per atom on average, and a compound carries its elements' errors in proportion.", "The states at the Fermi level are averaged over about 0.1 eV.", "Our list of phases has no other structure of this formula, so none was compared."], "values": {"formation_energy_eV_per_atom": -0.31, "energy_above_hull_meV_per_atom": 0, "cohesive_energy_eV_per_atom": 3.62, "band_gap_eV": 0.0, "states_at_fermi_level_per_eV_per_atom": 0.2, "unenhanced_sommerfeld_coefficient_mJ_per_K2_per_mol_of_atoms": 0.48, "density_g_per_cm3": 12.75, "volume_Å3_per_atom": 16.71, "magnetic_order": "none", "formation_energy_with_spin_orbit_eV_per_atom": -0.317, "band_gap_with_spin_orbit_eV": 0.0, "states_at_fermi_level_with_spin_orbit_per_eV_per_atom": 0.2, "dimensions_of_bonding": 3, "is_polar": false, "nearest_neighbours_Å": {"Pd–As": 2.5, "Au–Hg": 2.87}, "neighbours": {"Pd": "2 As at 2.50 Å (109° apart), 5 Pd (4 at 2.87 and 1 at 2.92 Å), 2 Au at 2.91 Å and 2 Hg at 2.91 Å", "Au": "4 Hg at 2.87 Å and 8 Pd at 2.91 Å [cuboctahedron]", "Hg": "4 Au at 2.87 Å and 8 Pd at 2.91 Å [cuboctahedron]", "As": "8 Pd at 2.50 Å [AsPd₈ cube]"}, "lowest_mixture_of_other_formulas": [{"formula": "Pd5As2", "space_group": "P6_3", "share_of_atoms": 0.348, "formation_energy_eV_per_atom": -0.376, "structure_is_by_analogy": true}, {"formula": "Pd5HgAs", "space_group": "P4/mmm", "share_of_atoms": 0.304, "formation_energy_eV_per_atom": -0.333, "structure_is_from": "the Materials Project"}, {"formula": "PdAu2Hg", "space_group": "P4/mmm", "share_of_atoms": 0.273, "formation_energy_eV_per_atom": -0.129, "structure_is_from": "Alexandria"}, {"formula": "Pd6AuHg5", "space_group": "Immm", "share_of_atoms": 0.074, "formation_energy_eV_per_atom": -0.225, "structure_is_from": "Alexandria"}], "energy_above_that_mixture_meV_per_atom": -26}, "structure": {"cell": {"a": 4.064, "c": 7.084}, "sites": [["Pd", "4i", 0, 0.5, 0.2936], ["Au", "1a", 0, 0, 0], ["Hg", "1c", 0.5, 0.5, 0], ["As", "1b", 0, 0, 0.5]], "relaxed_in": "r²SCAN", "before_relaxation": {"source": "a calculated one, made by putting other elements into a structure from the Materials Project or the Crystallography Open Database and relaxing it with the learned potential PET-OMat", "space_group": "P4/mmm", "cell": {"a": 4.089, "c": 7.186}, "sites": [["Pd", "4i", 0, 0.5, 0.2942], ["Au", "1a", 0, 0, 0], ["Hg", "1c", 0.5, 0.5, 0], ["As", "1b", 0, 0, 0.5]]}}, "notes_on_the_results": {"notes": ["The formation energy is relative to fcc Pd (ferromagnetic in r²SCAN, unlike the real metal; the moments lower that metal by about 10 meV per Pd atom), fcc Au, solid Hg and black As (not its usual form).", "No lower state came from starting with parallel spins.", "Its electrons could fill whole bands, but these overlap the next by at least 1.95 eV."]}, "run_times": {"relaxation_and_ground_state": ["The learned potential PET-MAD, first guess at the structure, which DFT may not use (7 atoms): 16 s on 4 vCPUs (AMD EPYC).", "r²SCAN single point, 5 runs (7 atoms): from 13 s (72 k-points, spin-polarised) to 32 s (720 k-points) on 4 vCPUs (Intel Xeon), summing to 91 s.", "r²SCAN relaxation (7 atoms, 384 k-points, 4 steps): 22 s on 4 vCPUs (Intel Xeon).", "r²SCAN relaxation (7 atoms, 720 k-points, 4 steps): 11 s on 16 vCPUs (Intel Xeon).", "r²SCAN single point with band energies (7 atoms, 384 k-points, bands at 175 k-points): 22 s on 4 vCPUs (Intel Xeon).", "r²SCAN single point with density of states (7 atoms, 144 k-points, 1,152-point k-mesh for the density of states): 21 s on 4 vCPUs (Intel Xeon).", "r²SCAN+SOC single point with density of states (7 atoms, 144 k-points, 1,152-point k-mesh for the density of states): 18 s on 16 vCPUs (Intel Xeon).", "Together these used 19 vCPU-minutes."]}}